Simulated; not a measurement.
{"fragment": "HCOO", "formula": "CHO2", "covered_by": "(Cp)*, 3 in the cell, or 1.6 a nm²", "abbreviations": {"Cp": "cyclopentadienyl, C5H5"}, "face": "Ir(211)", "about": "Part of a network of reactions for the thermal atomic layer deposition of Ir on itself. The slab was cut from the crystal at rev-vdW-DF2's lattice (a = 3.859 Å), and is 8.5 Å thick, with its lowest 50% of atoms held. It has (111) terraces three atoms wide, between (100) steps. In rev-vdW-DF2's tests of this slab with Cl, CO and an adatom, a finer k-mesh than the energies' moved an energy of adsorption by up to 0.008 eV (0.4%), a wider cell (where the site was the same) by 0.009 eV (0.5%), and more held layers by 0.02 eV (1.2%), where the percentages are of those energies' mean size.", "method": "Plane-wave PAW DFT in our DFT code. rev-vdW-DF2 made the structures and vibrations, from starts that learned potentials proposed, and r²SCAN+rVV10, optB88-vdW and RPBE are single points on those structures. optB88-vdW is close kin to rev-vdW-DF2, so their agreement shows little. RPBE has no dispersion, so it binds large fragments too weakly, to the slab and to each other. A star marks what is adsorbed. Energies are electronic, with no zero-point energy unless they say so. PET-MAD ran with D3 dispersion. The slab is Ir120, with its lowest 60 atoms held, in a cell of 1.82 nm² by 25 Å, with a dipole correction. Its k-mesh is 2×2 shifted for structures and 2×2 shifted for energies, which are extrapolated from a Gaussian smearing of 0.2 eV. Each energy had a search for lower electronic states. rev-vdW-DF2's also tested for a magnet, and the other methods have spin only where it found one. In a bond or a structure the slab's atoms are marked (s) and the layer's (l), and z is from the slab's highest atom under the layer alone. Atoms count as bonded within 1.22 times the sum of their covalent radii plus 0.1 Å, and hollows of different stacking aren't told apart. Wavenumbers are with the slab held still, so by the reduced mass the stretch of a bond to one of its atoms is too low, by up to about half where that atom is much the lighter. The layer is held still too, so the stretch of a heavy atom's bond to one of its light atoms can be several times too low. The layer's copies are spectators, and whatever the equation names is added to them. Every structure has that same count, which stay whole on the slab but are arranged anew, and its energy is taken against the layer alone, as its own search arranged it, which needn't be the lowest way. What is added can squeeze the spectators into the rest of a small cell, which can cost more than on a wide face at this coverage. Only a metal atom that is added, bare or in a complex, may bond to spectators, and not if one of its ligands is their like. Any other bond to one counts as another species, and so as another step. Whether such a layer would form, or last at a process's temperature, isn't tested here.", "the_layer_alone_in_rev-vdW-DF2": {"copies_by_their_bonds": {"C to 1 Ir (×5)": 3}}, "known_errors": ["Against 9 binding energies of H, O and small molecules on Ru, Rh and Ir, derived from measurements, the mean absolute error was 0.33 eV (29% of the mean size) in rev-vdW-DF2, 0.49 (43%) in r²SCAN+rVV10, 0.33 (29%) in optB88-vdW and 0.29 (25%) in RPBE. In rev-vdW-DF2, all of them were too strong. RPBE's error is mostly that of NH₃ and two alkanes, which it binds too weakly or not at all. In rev-vdW-DF2, 7 differences between them of over 0.2 eV (0.61 on average) were 25% off, and 100% had the right sign. So rev-vdW-DF2 missed our pass mark (0.2 eV and 25%, with differences under 50% off and 85% right in sign). Trends between faces are barely tested. No measured case had a halogen, a precursor or a large ligand, or was on Mo or a compound.", "That check is of clean faces. Among spectators only two values were checked, water's binding among O on Ru and CO's barrier to burning among O on Rh (with 0.44 of a layer, against the measured 0.5), and the mean absolute error was 0.18 eV (20% of the mean size) in rev-vdW-DF2, 0.33 (37%) in r²SCAN+rVV10, 0.18 (21%) in optB88-vdW and 0.27 (30%) in RPBE. These are too few for a pass.", "A lower arrangement may exist. A fragment that is no step's reactant has seldom had such a start.", "Of 161 random states and tops on covered faces, a search twice as long from another seed found one lower by over 0.1 eV for 29 (18%), by 1.12 eV at most, and only a higher one for 25. It found one for 1 of the 2 that had none.", "In 14 random cases with no spin in the narrower cells, VASP's r²SCAN+rVV10 gave the saddles' heights over their two ends within 0.008 eV of this program's on average (1.0% of their mean size), and 0.04 eV at worst."], "search": "The learned potential PET-MAD relaxed 66 starts, and then 32 changes to the lowest. Some were set aside, as it bonded to a spectator (8 starts); it broke up (2 starts). Another learned potential relaxed the lowest again. DFT relaxed 4 of the proposed structures.", "reaction": "2 H2O(g) + CH4(g) → HCOO* + 3.5 H2(g)", "its_energy_eV": {"covered": {"rev-vdW-DF2": 0.45, "r²SCAN+rVV10": 0.48, "optB88-vdW": 0.33, "RPBE": 1.24, "range": "0.91 eV, 146% of their mean size (0.15 eV without RPBE)", "signs": "agree"}, "clean": {"rev-vdW-DF2": 0.42, "r²SCAN+rVV10": 0.46, "optB88-vdW": 0.32, "RPBE": 1.18}}, "rise_from_the_clean_face_eV": {"rev-vdW-DF2": 0.03, "r²SCAN+rVV10": 0.02, "optB88-vdW": 0.01, "RPBE": 0.06, "range": "0.05 eV, of values near zero (0.02 eV without RPBE)", "signs": "too near zero to tell"}, "in_rev-vdW-DF2": {"bonded": "O to 1 Ir (×2)", "bonded_on_the_clean_face": "O to 1 Ir (×2)", "bonds_to_the_slab_Å": {"O1–Ir(s)": [2.09], "O4–Ir(s)": [2.08]}, "own_bonds_Å": {"O1–C2": 1.27, "C2–H3": 1.1, "C2–O4": 1.27}, "bader_charge_e": -0.56, "bader_charges_e": {"O1": -1.09, "C2": 1.56, "H3": 0.07, "O4": -1.09}, "work_function_eV": {"the_layer_alone": 4.24, "with_it": 4.1}, "wavenumbers_cm-1": "54 126 147 330 334 377 745 934 1279 1327 1490 2962", "to_the_nearest_spectators_Å": ["O4–H(l) 2.73", "C2–H(l) 3.52", "O1–H(l) 5.02"], "structure_Å": "O1 0.00 0.00 1.98; C2 -0.22 1.12 2.53; H3 -0.17 1.13 3.64; O4 -0.50 2.22 1.97; Ir(s) -0.12 -0.29 -0.09; Ir(s) -0.67 2.40 -0.10; H(l) -2.56 4.01 2.08; H(l) 3.15 1.84 1.84; H(l) -3.73 -3.32 1.56"}, "notes": ["Some of the clean face's values are from a cell of another width."], "run_times": ["a search for a fragment's layers with the learned potential PET-MAD (220 atoms): 7,544 s on 16 vCPUs (AMD EPYC).", "anneals by molecular dynamics, and relaxations with a learned potential, and not DFT (150 atoms): 92 s on one shared H100.", "relaxations with a learned potential, and not DFT, 2 runs (150 to 154 atoms): 2 to 3 s each on one shared H100.", "rev-vdW-DF2 relaxation of a slab in our DFT code, 8 runs (150 to 154 atoms): 344 to 1,380 s each on 16 vCPUs (AMD EPYC, Intel Xeon).", "rev-vdW-DF2 single point on a slab in our DFT code, with a search for lower electronic states, 4 runs (150 to 154 atoms): 77 to 1,229 s each on 16 vCPUs (AMD EPYC, Intel Xeon).", "a search for a fragment's poses with the learned potential PET-MAD (124 atoms): 633 s on 16 vCPUs (AMD EPYC).", "a search for a fragment's poses among spectators with the learned potential PET-MAD (154 atoms): 594 s on 16 vCPUs (AMD EPYC).", "r²SCAN+rVV10 single point on a slab in our DFT code, with a search for lower electronic states, 2 runs (150 to 154 atoms): 275 to 352 s each on 16 vCPUs (AMD EPYC).", "optB88-vdW single point on a slab in our DFT code, with a search for lower electronic states, 2 runs (150 to 154 atoms): 95 to 316 s each on 16 vCPUs (AMD EPYC, Intel Xeon).", "RPBE single point on a slab in our DFT code, with a search for lower electronic states, 2 runs (150 to 154 atoms): 76 to 127 s each on 16 vCPUs (AMD EPYC).", "rev-vdW-DF2 force constants of an adsorbate by finite differences in our DFT code (154 atoms): 1,945 s on 16 vCPUs (Intel Xeon)."]}